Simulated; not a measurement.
{"formula": "Sr2Ca3Ag4", "space_group": "P2_1/c", "property": "Bader charges", "method": {"name": "r²SCAN, with Bader's analysis of the density", "program": "our DFT code", "known_error": "In our tests on over 100 crystals, our DFT code's and VASP's mean charges of an element differed by 0.01 e in the median, and by about 0.3 e at most, in perchlorates, where our DFT code's match a calculation with all the electrons."}, "notes": ["Sites are numbered by element in the order of the structure's list, and are given only where an element's atoms differ by 0.05 e or more.", "A Bader charge is not an oxidation state: in a salt it's usually smaller, and in an alloy it also counts how the atoms share the space.", "Our own script averages the atoms' charges, and gives any maximum of the density on a bond between two like atoms of a non-metal or metalloid to those atoms.", "Electrons between the atoms, as in an electride, count as an atom's unless the density has a maximum there."], "structure": {"cell": {"a": 8.367, "b": 8.336, "c": 8.157, "beta": 108.35}, "sites": [["Sr", "4e", 0.3053, 0.175, 0.4274], ["Ca", "2a", 0, 0, 0], ["Ca", "4e", 0.2533, 0.6728, 0.2506], ["Ag", "4e", 0.0021, 0.1218, 0.6224], ["Ag", "4e", 0.4196, 0.5361, 0.6274]], "relaxed_in": "r²SCAN", "starting_structure": "a calculated one from the Alexandria database"}, "values": {"mean_charges_e": {"Sr": 1.3, "Ca": 1.3, "Ag": -1.62}, "charges_of_unlike_sites_e": {"Ca1": 1.26, "Ca2": 1.31}, "mean_basin_volumes_Å3": {"Sr": 23.5, "Ca": 16.8, "Ag": 43.1}}, "ground_state": {"method": "r²SCAN", "program": "our DFT code", "energy_above_hull_meV_per_atom": 0, "magnetic_order": "none"}, "run_times": {"this_property": ["Our DFT code, r²SCAN single point with Bader charges (18 atoms, 180 k-points): 43 s on 16 vCPUs (AMD EPYC)."]}}